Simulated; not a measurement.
{"material": "amorphous SiO₂/largely crystalline HfO₂ with an oxide layer of 75% Ge and 25% Pm", "family": "dipole layers between amorphous silica and largely crystalline hafnia", "design": {"dopant": "Ge", "codopant": "Pm", "share": 25}, "added_cations_1e14_per_cm2": {"Ge": 5.44, "Pm": 1.81}, "method": "Learned potentials made this structure. NEP89 quenched the two films, and PET-MAD relaxed them, and then, with every mass set to 25 u, melted the middle of the stack at 5000 K, held it at 3200 K for 4.5 ps, cooled it to 1400 K in 9 ps and then to 100 K, and relaxed it. r²SCAN in our DFT code at 500 eV (PAW, Γ point, dipole correction) then relaxed it for up to 12 steps, towards 0.12 eV/Å. Atoms tagged 0 stayed where the potentials put them, and those tagged 2 moved as one body. The undoped stacks' and crystalline oxides' values were calculated beforehand in our DFT code, with the same PAW files. A threshold shift is the vacuum step of a blank, which is the same stack with a layer of HfO₂, less this stack's. The learned potential is poor for open 4f shells, so it melted La in place of Pm, and only the DFT relaxation tells the two apart. There Pm is trivalent, with its 4f electrons held in the core, so their levels are left out of the gap.", "check_against_measurements": "This method missed its check: for six elements, differences between mean shifts were 0.32 V off, where 0.25 was allowed and predicting no change gives 0.44. That supports a large change's direction, and not its size. The other quantities are unchecked. No measured shift was compared for Ge. No measured shift was compared for Pm.", "limits": "There is no silicon channel, gate metal or fixed charge, and the layer was put at the interface by hand. The potentials have no explicit long-range electrostatics. PET-MAD's energies favour large dipoles more than r²SCAN's do, so it probably exaggerates differences between layers. The slab's free faces can set its gap. The melt's height is fixed by an assumed volume for each oxide, which the added thickness mostly repeats.", "note": "This is one small glass. Its step scatters from glass to glass by 0.6 to 1.2 V, depending on the layer, so only the mean of many is a prediction. A state's shares are as our DFT code divides it among the atoms, and another division would give other shares.", "caution": "Some of these results are doubtful; see the notes after them.", "zero_of_the_shifts": "The blank only adds HfO₂ to HfO₂, which should shift nothing, yet its vacuum step lies 0.26 ± 0.05 V from that of the stack with no layer, for an unknown cause. So the zero of these shifts is unsure by about that much, and those from the blank were mostly more negative than the measured ones. This layer's mean shift is negative from the blank and positive from the stack with no layer, so the calculation doesn't show which way it moves a threshold.", "threshold_shift_of_all_cells_V": {"mean": -0.128, "standard_error": 0.075, "cells": 126, "mean_from_the_stack_with_no_layer": 0.147}, "r2SCAN": {"vacuum_step_hafnia_less_silica_eV": -1.02, "slab_gap_eV": 4.023, "highest_filled_state_shares": {"O": 0.95, "Si": 0.0, "Hf": 0.05, "Ge": 0.0, "Pm": 0.0}, "lowest_empty_state_shares": {"O": 0.52, "Si": 0.01, "Hf": 0.24, "Ge": 0.19, "Pm": 0.03}, "threshold_shift_V": -0.802, "largest_force_left_eV_per_angstrom": 0.585, "dopants": {"Ge": {"effective_coordination_number": 4.16, "oxygen_bond_angstrom": 1.779, "share_of_its_oxygens_on_Si": 0.33, "share_of_its_oxygens_on_Hf": 0.57}, "Pm": {"effective_coordination_number": 4.27, "oxygen_bond_angstrom": 2.319, "share_of_its_oxygens_on_Si": 0.55, "share_of_its_oxygens_on_Hf": 0.73}}, "Si_O_Si_bridges": 38, "oxygens_on_one_Si": 19, "O_O_bonds": 0}, "structure_from_the_learned_potentials": {"cell_angstrom": [10.5, 10.5, 29.0], "elements": "O O Si O O O O O O Si Si Si Si O O Si O Si O O O Si Si O O Si O O Si O O O O Si O Si Si O O Si O O O O O O O O Si O O O Si O O O O Si Si Si Si O Si Si O O O O O Si O O Hf O O Hf O Hf Hf O O O Hf Hf O O Hf O Hf O Hf O O O Hf O Hf O O O O O Hf O O O O O O O O O O O O O O O O Hf O O Hf Hf O O O Hf O O Hf Hf O O O Hf O O Hf Hf O Hf Hf Hf O O Ge Ge O Ge O O Ge O O O Pm Ge O O Ge O O O O Pm O", "tags": "11001001010010001110111011101010100111100110100101100101011000010011101021212121212121112222221211111221222211121111211111121122221122221221212211111111111111111111111", "positions_angstrom": [[1.221, 4.26, 12.019], [4.442, 8.451, 9.841], [0.344, 5.976, 6.11], [9.718, 9.804, 5.299], [5.434, 2.225, 10.248], [4.152, 6.838, 7.797], [7.251, 0.693, 5.183], [9.638, 5.287, 9.904], [0.529, 8.757, 7.417], [6.174, 0.892, 10.859], [0.458, 9.596, 8.789], [3.5, 6.407, 6.37], [6.95, 5.431, 11.501], [6.832, 5.11, 6.66], [0.654, 3.058, 7.842], [5.507, 4.121, 6.529], [6.901, 0.03, 9.651], [7.015, 7.889, 17.532], [7.756, 6.257, 8.67], [6.113, 8.684, 7.803], [1.568, 2.252, 10.376], [5.871, 3.59, 9.511], [8.843, 6.826, 9.768], [4.323, 5.068, 5.913], [0.404, 9.638, 12.236], [1.41, 8.689, 11.432], [6.242, 5.536, 12.943], [5.189, 3.599, 8.037], [0.523, 2.134, 9.162], [5.562, 2.706, 5.657], [7.832, 6.746, 11.104], [8.28, 10.356, 7.386], [3.755, 3.628, 14.412], [6.818, 10.139, 8.07], [4.544, 0.043, 5.267], [1.212, 2.645, 11.955], [0.769, 2.766, 16.527], [5.016, 10.432, 11.472], [9.629, 8.236, 9.517], [5.759, 1.071, 5.82], [3.595, 9.379, 7.417], [5.245, 8.034, 12.475], [7.482, 3.601, 9.333], [9.48, 6.137, 7.04], [9.801, 2.132, 16.436], [8.721, 3.647, 7.39], [3.735, 7.748, 5.408], [1.532, 9.24, 9.898], [0.486, 8.895, 5.783], [9.654, 2.556, 9.945], [1.028, 7.102, 11.463], [1.92, 6.02, 6.588], [4.563, 8.34, 8.221], [8.095, 4.189, 11.696], [1.916, 9.595, 5.338], [5.753, 4.92, 10.485], [0.292, 7.362, 5.214], [4.411, 8.953, 11.39], [3.35, 2.231, 15.144], [8.717, 0.44, 5.915], [3.476, 9.358, 5.789], [0.119, 4.393, 5.631], [10.071, 3.192, 6.626], [8.814, 3.898, 10.213], [9.642, 1.796, 5.913], [0.574, 0.648, 8.413], [2.915, 8.892, 11.998], [7.154, 1.348, 12.05], [6.893, 1.418, 16.149], [8.234, 5.179, 7.527], [8.202, 7.974, 18.632], [5.866, 0.78, 7.416], [6.656, 5.911, 22.29], [6.56, 4.145, 15.605], [4.907, 7.024, 21.999], [4.692, 4.669, 15.863], [6.654, 4.538, 23.762], [4.844, 4.437, 19.669], [1.408, 3.247, 23.39], [6.651, 5.276, 20.09], [3.158, 4.538, 23.761], [4.389, 5.317, 17.803], [8.407, 8.497, 23.386], [0.661, 0.479, 13.64], [1.409, 9.752, 21.804], [2.03, 0.068, 17.822], [8.556, 4.436, 19.657], [10.258, 0.469, 20.15], [3.155, 5.911, 22.288], [3.156, 9.788, 23.762], [10.157, 0.664, 22.286], [10.156, 4.54, 23.763], [3.157, 2.097, 23.817], [6.657, 7.347, 23.815], [1.418, 9.801, 19.727], [1.408, 4.502, 21.806], [10.216, 7.056, 18.617], [3.408, 5.816, 20.177], [4.538, 6.436, 14.88], [7.197, 9.141, 16.485], [1.467, 5.702, 18.438], [8.405, 4.502, 21.808], [8.407, 3.247, 23.39], [10.16, 8.489, 20.055], [10.157, 2.099, 23.814], [3.156, 7.347, 23.813], [4.907, 1.776, 22.0], [10.157, 7.35, 23.814], [6.586, 10.11, 20.095], [8.985, 5.064, 15.194], [9.041, 5.464, 17.894], [8.405, 9.752, 21.802], [9.255, 0.435, 14.484], [1.595, 9.727, 14.846], [9.974, 9.652, 17.422], [1.485, 2.71, 17.994], [8.406, 7.026, 21.999], [3.541, 8.611, 19.728], [8.028, 0.897, 18.386], [1.341, 9.028, 16.609], [3.905, 2.721, 16.662], [5.42, 2.51, 18.86], [8.712, 0.318, 16.412], [6.656, 0.661, 22.29], [2.991, 0.609, 20.18], [3.152, 3.234, 19.766], [10.156, 9.79, 23.756], [1.408, 8.497, 23.386], [4.906, 9.749, 21.805], [1.408, 1.779, 21.999], [8.649, 9.807, 19.681], [1.301, 4.117, 19.646], [4.908, 4.5, 21.805], [6.657, 2.097, 23.816], [6.657, 9.788, 23.761], [4.907, 8.495, 23.389], [10.069, 5.746, 20.184], [8.406, 1.778, 21.999], [3.156, 0.661, 22.291], [3.198, 6.985, 18.461], [1.406, 7.027, 21.998], [3.328, 1.648, 18.442], [10.156, 5.912, 22.291], [4.908, 3.246, 23.388], [10.044, 3.207, 19.762], [4.102, 0.862, 14.82], [1.666, 5.849, 12.504], [0.12, 5.718, 15.468], [6.888, 6.479, 16.748], [5.054, 9.491, 19.46], [4.771, 0.112, 18.048], [7.567, 3.62, 17.918], [7.84, 4.973, 16.588], [0.137, 7.182, 16.449], [3.177, 8.084, 16.688], [0.955, 4.321, 16.062], [4.818, 9.567, 15.829], [6.755, 2.011, 17.809], [2.142, 1.679, 12.842], [0.979, 6.257, 14.054], [4.774, 6.484, 13.166], [10.246, 2.204, 12.617], [1.712, 1.965, 15.412], [5.571, 8.075, 18.324], [1.467, 8.118, 18.546], [8.085, 2.472, 13.664], [3.393, 5.893, 12.306]]}, "structure_after_r2SCAN": {"cell_angstrom": [10.5, 10.5, 29.0], "elements": "O O Si O O O O O O Si Si Si Si O O Si O Si O O O Si Si O O Si O O Si O O O O Si O Si Si O O Si O O O O O O O O Si O O O Si O O O O Si Si Si Si O Si Si O O O O O Si O O Hf O O Hf O Hf Hf O O O Hf Hf O O Hf O Hf O Hf O O O Hf O Hf O O O O O Hf O O O O O O O O O O O O O O O O Hf O O Hf Hf O O O Hf O O Hf Hf O O O Hf O O Hf Hf O Hf Hf Hf O O Ge Ge O Ge O O Ge O O O Pm Ge O O Ge O O O O Pm O", "tags": "11001001010010001110111011101010100111100110100101100101011000010011101021212121212121112222221211111221222211121111211111121122221122221221212211111111111111111111111", "positions_angstrom": [[1.368, 4.28, 12.156], [4.452, 8.45, 9.841], [0.344, 5.976, 6.11], [9.718, 9.804, 5.299], [5.496, 2.24, 10.244], [4.152, 6.838, 7.797], [7.251, 0.693, 5.183], [9.674, 5.281, 9.822], [0.529, 8.757, 7.417], [6.23, 0.907, 10.863], [0.458, 9.596, 8.789], [3.5, 6.407, 6.37], [7.06, 5.443, 11.489], [6.832, 5.11, 6.66], [0.654, 3.058, 7.842], [5.507, 4.121, 6.529], [6.932, 0.035, 9.644], [7.999, 8.013, 17.665], [7.77, 6.296, 8.644], [6.113, 8.684, 7.803], [1.59, 2.342, 10.344], [5.895, 3.615, 9.515], [8.89, 6.835, 9.721], [4.323, 5.068, 5.913], [0.412, 9.439, 12.269], [1.503, 8.634, 11.394], [6.467, 5.602, 12.966], [5.189, 3.599, 8.037], [0.538, 2.134, 9.149], [5.562, 2.706, 5.657], [7.932, 6.758, 11.076], [8.28, 10.356, 7.386], [4.951, 3.477, 14.372], [6.818, 10.139, 8.07], [4.544, 0.043, 5.267], [1.275, 2.682, 11.942], [1.775, 2.959, 16.482], [5.06, 10.448, 11.45], [9.67, 8.262, 9.496], [5.759, 1.071, 5.82], [3.595, 9.379, 7.417], [5.341, 8.036, 12.438], [7.504, 3.65, 9.306], [9.48, 6.137, 7.04], [10.839, 2.233, 16.378], [8.721, 3.647, 7.39], [3.735, 7.748, 5.408], [1.545, 9.288, 9.9], [0.486, 8.895, 5.783], [9.649, 2.528, 9.904], [1.264, 7.019, 11.315], [1.92, 6.02, 6.588], [4.563, 8.34, 8.221], [8.185, 4.185, 11.668], [1.916, 9.595, 5.338], [5.826, 4.935, 10.515], [0.292, 7.362, 5.214], [4.483, 8.959, 11.39], [4.384, 2.222, 15.236], [8.717, 0.44, 5.915], [3.476, 9.358, 5.789], [0.119, 4.393, 5.631], [10.071, 3.192, 6.626], [8.857, 3.895, 10.172], [9.642, 1.796, 5.913], [0.574, 0.648, 8.413], [2.979, 8.911, 11.999], [7.229, 1.353, 12.031], [7.73, 1.493, 16.258], [8.234, 5.179, 7.527], [9.155, 8.055, 18.794], [5.866, 0.78, 7.416], [7.688, 6.103, 22.304], [7.49, 4.334, 15.583], [5.939, 7.216, 22.013], [5.586, 4.728, 15.859], [7.686, 4.73, 23.776], [5.853, 4.668, 19.677], [2.44, 3.439, 23.404], [7.665, 5.477, 20.102], [4.19, 4.73, 23.775], [5.35, 5.479, 17.788], [9.439, 8.689, 23.4], [0.633, 0.468, 13.478], [2.441, 9.944, 21.817], [2.958, 0.343, 17.869], [9.566, 4.629, 19.66], [11.28, 0.656, 20.188], [4.188, 6.103, 22.301], [4.188, 9.98, 23.776], [11.189, 0.856, 22.3], [11.189, 4.732, 23.776], [4.189, 2.289, 23.83], [7.689, 7.539, 23.829], [2.411, 9.971, 19.762], [2.44, 4.694, 21.82], [11.209, 7.269, 18.616], [4.451, 6.082, 20.164], [4.869, 6.358, 14.923], [8.259, 9.252, 16.626], [2.493, 5.937, 18.428], [9.437, 4.694, 21.821], [9.439, 3.439, 23.403], [11.22, 8.645, 20.124], [11.189, 2.291, 23.828], [4.188, 7.539, 23.826], [5.939, 1.968, 22.013], [11.189, 7.542, 23.828], [7.624, 10.305, 20.12], [9.843, 5.381, 15.226], [10.042, 5.647, 17.896], [9.437, 9.944, 21.816], [9.373, 0.686, 14.446], [1.166, 10.148, 15.217], [10.89, 9.778, 17.716], [2.483, 2.998, 17.969], [9.438, 7.218, 22.012], [4.492, 8.817, 19.751], [9.06, 1.091, 18.377], [2.281, 9.355, 16.679], [4.98, 2.784, 16.714], [6.43, 2.731, 18.951], [9.772, 0.475, 16.438], [7.688, 0.853, 22.303], [4.0, 0.804, 20.22], [4.138, 3.477, 19.802], [11.188, 9.982, 23.769], [2.44, 8.689, 23.4], [5.938, 9.941, 21.819], [2.44, 1.971, 22.013], [9.698, 9.978, 19.662], [2.279, 4.352, 19.644], [5.94, 4.692, 21.818], [7.69, 2.289, 23.829], [7.689, 9.98, 23.775], [5.939, 8.687, 23.402], [11.103, 5.922, 20.181], [9.438, 1.97, 22.012], [4.188, 0.853, 22.304], [4.203, 7.211, 18.424], [2.438, 7.219, 22.011], [4.288, 1.885, 18.526], [11.188, 6.104, 22.304], [5.94, 3.438, 23.402], [11.048, 3.401, 19.764], [4.928, 0.763, 14.916], [1.975, 5.872, 12.432], [0.98, 5.953, 15.503], [7.793, 6.622, 16.859], [6.034, 9.7, 19.618], [5.747, 0.334, 18.214], [8.562, 3.785, 17.909], [8.775, 5.146, 16.615], [1.141, 7.405, 16.485], [4.162, 8.501, 16.646], [1.838, 4.507, 15.96], [6.008, 9.857, 16.195], [7.724, 2.172, 17.875], [2.135, 1.625, 12.8], [1.639, 6.556, 14.011], [4.973, 6.5, 13.201], [10.28, 2.243, 12.525], [2.785, 2.16, 15.482], [6.529, 8.279, 18.395], [2.461, 8.349, 18.483], [8.182, 2.47, 13.625], [3.7, 5.77, 12.252]]}, "notes_on_the_results": {"known_limit": "Where our DFT code holds a lanthanide's 4f shell in the core, it uses pslibrary's PAW files with an added f projector. That projector was set by agreement with VASP, so a repeat in VASP isn't wholly independent. "}, "run_times": ["melt and quench of 2 cells with the learned potential PET-MAD, 64 runs (167 atoms): 2,065 to 4,726 s each on 4 vCPUs (AMD EPYC, Intel Xeon).", "r²SCAN relaxation in our DFT code, 127 runs (167 atoms): 105 to 1,175 s each on 16 vCPUs (AMD EPYC, Intel Xeon).", "HSE06 single point in our DFT code, 4 runs (167 atoms): 451 to 855 s each on 16 vCPUs (AMD EPYC)."]}